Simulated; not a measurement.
{"formula": "MgCu2", "space_group": "P6_3/mmc", "property": "electric field gradients and quadrupole couplings", "method": {"name": "r²SCAN", "program": "dft", "known_error": "In our tests on 74 crystals, 83 quadrupole couplings of various elements lay typically 10% from the measured ones, and within 25% four times in five, though small ones can be far off."}, "notes": ["The gradients are for atoms at rest. Vzz is the tensor's principal value of largest size. A coupling is the size of eQVzz/h, for the isotope's tabulated quadrupole moment Q (Stone, IAEA, INDC(NDS)-0833, 2021). A site's number counts its element's sites in the structure's order."], "caution": "Some of these results are doubtful; see the notes after them.", "structure": {"cell": {"a": 4.925, "c": 8.016}, "sites": [["Mg", "4f", "1/3", "2/3", 0.0621], ["Cu", "2a", 0, 0, 0], ["Cu", "6h", 0.831, 0.662, 0.25]], "relaxed_in": "r²SCAN", "starting_structure": "a calculated one from the Alexandria database"}, "values": {"sites": {"Mg": {"Vzz_1e21_V_per_m2": -0.41, "asymmetry": 0.0, "isotope": "25Mg", "quadrupole_coupling_size_MHz": 1.97, "highest_NQR_line_MHz": 0.59}, "Cu1": {"Vzz_1e21_V_per_m2": -5.16, "asymmetry": 0.0, "Vzz_axis": "along c", "isotope": "63Cu", "quadrupole_coupling_size_MHz": 27.4, "highest_NQR_line_MHz": 13.7}, "Cu2": {"Vzz_1e21_V_per_m2": -4.99, "asymmetry": 0.17, "Vzz_axis": "at right angles to c", "isotope": "63Cu", "quadrupole_coupling_size_MHz": 26.6, "highest_NQR_line_MHz": 13.3}}}, "ground_state": {"method": "r²SCAN", "program": "dft", "energy_above_hull_meV_per_atom": 0, "magnetic_order": "none"}, "notes_on_the_results": {"notes": ["By Löwdin's projections, Cu1's d orbitals hold 9.84 electrons, and dxy + dx²−y² − (dxz + dyz)/2 − dz² is +0.01, with z along the axis of Vzz; Cu2's d orbitals hold 9.82 electrons, and dxy + dx²−y² − (dxz + dyz)/2 − dz² is +0.02, with z along the axis of Vzz. These counts move charge from anions to cations, so they compare only between sites with like neighbours, and to about 0.03 electron. A positive imbalance makes Vzz more positive, but uneven p orbitals, which aren't counted, often outweigh it.", "At Mg, a coarser mesh of k-points may change the gradient by up to a quarter, or by 0.04 × 10²¹ V/m² where it is small."]}, "run_times": {"this_property": ["r²SCAN single point with electric field gradients (12 atoms, 1,352 k-points): 9 s on 16 vCPUs (Intel Xeon).", "r²SCAN single point with electric field gradients (12 atoms, 600 k-points): 29 s on 4 vCPUs (Intel Xeon).", "r²SCAN single point (12 atoms, 700 k-points): 51 s on 4 vCPUs (Intel Xeon).", "Together these used 7.7 vCPU-minutes."]}}